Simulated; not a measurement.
{"formula": "YAl7N8", "space_group": "Cm", "property": "point defect", "of": {"defect": "interstitial N"}, "method": {"name": "r²SCAN supercell at one k-point, searched from several starting structures in PBEsol, relaxed in VASP, given its energies by single points in our DFT code, corrected for its size, and set against HSE06's band edges", "program": "VASP 6.6.1 for the supercells' structures, with our DFT code for their energies, our DFT code for the band edges and the permittivity, and pydefect 0.10.1 for the correction", "known_error": "This sort of defect wasn't checked systematically, but donors' levels deeper than 0.1 eV were 0.4 eV from measured ones on average, and anion vacancies' 0.6 eV; formation energies were 0.5 eV off for Schottky and Frenkel pairs, nearly all in halides, and a like calculation of neutral oxygen vacancies was 0.8 eV off. All those tests but the oxygen vacancies' had VASP's energies for the supercells, and not our DFT code's. The cells weren't relaxed again in our DFT code, which would usually change the energies only slightly. A capture's relaxation and emission peak are more sensitive to that."}, "notes": ["Charges from +3 to −3 were calculated, in a supercell of 64 atoms whose images lie 9.8 Å apart. There, at one mean-value k-point, away from Γ, VASP relaxed 24 defect structures with PBEsol, and then, with r²SCAN, the best at each charge that the defect held. A relaxation stops, often at its first step in the second functional, once it is predicted to gain under 4 meV more in the first or 8 meV in the second, and that gain is counted. One that runs out of steps may have up to 50 meV left. The size correction (after Kumagai and Oba) uses a static permittivity of 8.8 to 10.2 by axis.", "The remaining notes are on the crystal's structure and ground state.", "The gap in r²SCAN is typically 20 to 30% too narrow, by our tests."], "caution": "Some of these results are doubtful; see the notes after them.", "structure": {"cell": {"a": 10.182, "b": 6.377, "c": 7.505, "beta": 132.21}, "sites": [["Y", "2a", 0, 0, 0], ["Al", "2a", 0.0957, 0, 0.6747], ["Al", "2a", 0.5066, 0, 0.017], ["Al", "2a", 0.5782, 0, 0.6701], ["Al", "4b", 0.2526, 0.2555, 0.5069], ["Al", "4b", 0.3453, 0.2474, 0.1841], ["N", "2a", 0.219, 0, 0.0078], ["N", "2a", 0.285, 0, 0.6752], ["N", "2a", 0.7011, 0, 0.0124], ["N", "2a", 0.7467, 0, 0.6391], ["N", "4b", 0.0348, 0.2706, 0.1953], ["N", "4b", 0.4445, 0.2547, 0.5126]], "relaxed_in": "r²SCAN", "starting_structure": "an ordered model of a disordered alloy, made by putting other elements into a structure from the Materials Project or the Crystallography Open Database and relaxing it with the learned potential PET-OMat"}, "values": {"host_band_gap_eV": 4.53, "stable_charges": null, "transition_levels": [{"charges": "+3/+2", "above_valence_band_eV": 0.02, "below_conduction_band_eV": 4.51}, {"charges": "+2/+1", "above_valence_band_eV": null, "below_conduction_band_eV": null}, {"charges": "+1/0", "above_valence_band_eV": null, "below_conduction_band_eV": null}, {"charges": "0/-1", "above_valence_band_eV": 2.46, "below_conduction_band_eV": 2.07}, {"charges": "-1/-3", "above_valence_band_eV": 4.38, "below_conduction_band_eV": 0.15}], "formation_energy_with_fermi_level_at_valence_band_top_eV": {"+3": 1.09, "+2": 1.11, "+1": null, "0": 3.83, "-1": 6.29, "-2": 11.62, "-3": 15.04}, "formation_energy_with_fermi_level_in_mid_gap_eV": 3.83, "growth_for_these_energies": {"favours_the_defect": "most", "chemical_potentials_from_elements_at_0_K_eV": {"N": -1.03}, "in_equilibrium_with": ["the phases into which the crystal would decompose, in its place", "N₂ gas at 1000 K and 1 bar"]}, "opposite_growth": {"chemical_potentials_from_elements_at_0_K_eV": {"N": -2.9}, "in_equilibrium_with": ["the phases into which the crystal would decompose, in its place", "solid AlN from the Materials Project", "solid YAl₂ from the Materials Project"], "adds_to_formation_energy_eV": 1.87}, "unpaired_electrons": {"+3": 0, "+2": 1, "+1": 0, "0": 1, "-1": 0, "-3": 0}, "capture_of_a_carrier": {"charge_before": -1, "captures": "hole", "zero_phonon_line_eV": 2.46, "relaxation_energy_eV": 0.84, "mean_phonon_energy_meV": 81, "huang_rhys_factor": 10.3, "classical_barrier_to_nonradiative_capture_eV": 0.79, "emission_peak_if_radiative_eV": 1.63, "emission_width_at_300_K_eV": 0.64}}, "ground_state": {"method": "r²SCAN", "program": "our DFT code", "energy_above_hull_meV_per_atom": 152, "magnetic_order": "none"}, "notes_on_the_results": {"notes": ["Aligned by the mean electrostatic potential, HSE06's valence-band top lies 0.70 eV below r²SCAN's, and its conduction-band bottom 0.02 eV above r²SCAN's, whose gap is 3.80 eV with the supercell's settings. Unless it is said below, a deep level stays put while those edges move, so its depth changes by that edge's shift.", "The formation energies and levels are from single points in our DFT code with r²SCAN, at the same k-point, on the structures that VASP relaxed: the perfect cell's and the defect's at charges of +3, +2, +1, 0, −1, −2 and −3. The elements' energies are our DFT code's too, as the chemical potentials are. The structures, the spins, the orbitals that decide which states count and the relaxation that follows a capture are VASP's. So are r²SCAN's own gap and band edges above, and the energy by which the perfect crystal traps a carrier, which therefore compares only roughly with the energies here.", "The level (−1/−3) takes more than one electron at once (negative U), and there the charge −2 lies 0.96 eV higher.", "At a charge of −3, it has 5 Al at 1.94 to 2.15 Å, 1 Y at 2.23 Å and 2 N at 2.34 Å, and one Al atom has moved 0.8 Å towards it. At a charge of −1, it has 1 N at 1.54 Å and 2 Al at 1.82 to 1.87 Å. At a charge of 0, with one unpaired electron and 64% of the atoms' spin on one N, it has 1 N at 1.43 Å. At a charge of +2, with one unpaired electron and 60% of the atoms' spin on one N, it has 1 N at 1.20 Å, and one Al atom has moved 0.8 Å away from it. At a charge of +3, it has 3 N at 1.46 Å.", "At a charge of +1 it or the atoms near it can rearrange, but the best such structure that was found misses being stable by 0.16 eV where it comes nearest: it has 1 N at 1.29 Å, and one Al atom has moved 0.8 Å away from it.", "These energies put the crystal 152 meV per atom above its competing phases of other formulas, so it is taken as level with them, which narrows the chemical potentials' range or fixes them. From its element at 0 K, whatever else that would form, it costs 1.03 eV less.", "At a charge of −1 the defect can capture a hole from the valence-band top, which frees 2.46 eV. The atoms then move, by 1.5 amu^½ Å in mass-weighted distance, and give 0.84 eV to phonons, so the emission peaks at 1.63 eV. Of that relaxation, 0.24 eV is the correction for the cell's size, mostly for the ions' polarisation beyond it. The motion and its forces are only those within the cell. By the forces that set off that motion, the phonons' mean energy is 81 meV, and so the Huang–Rhys factor is 10. That makes the band 0.61 eV wide at half its height in the cold, and 0.64 eV at 300 K. The two states' parabolas cross 0.79 eV up, which is the classical barrier to capture without light. Any error in HSE06's gap passes into these energies. Stiff modes rule the phonons' mean energy, so the Huang–Rhys factor is a lower bound. The hole is taken from its band's edge, though by this method it first traps itself in this crystal, by 0.49 eV, which would lower the zero-phonon line by as much. In our tests in GaN, this method's emission peaks were 0.15 to 0.9 eV too low.", "That near the valence-band top, and at so high a charge, (+3/+2) may not lie in the gap at all, given the error of the correction for the cell's size. That near the conduction-band bottom, and at so high a charge, (−1/−3) may not lie in the gap at all, given the error of the correction for the cell's size.", "The closed shell at a charge of +1 came out unstable beside a stable open one, from whose structure it wasn't started. So a lower form or spin of it may have been missed, and its energy and levels aren't settled.", "These numbers aren't settled, and are only for information. The charges that came out stable are +3, +2, 0, −1 and −3. With the Fermi level at the valence-band top, the formation energy came out at 2.63 eV at a charge of +1. Counted from the valence-band top, the runs put the level (+2/0) at 1.36 eV.", "N₂ is taken as no richer than at 1000 K and 1 bar, and all else is at 0 K. No growth is in equilibrium with so unstable a crystal. Its own atoms' chemical potentials are on average 0.15 eV higher than those that are used, and one element's may be several times that, which would shift the formation energies, but not the levels.", "The size correction reaches 2.4 eV, so the energy at a charge of +3 and −3 is less sure. The level (+3/+2) lies inside r²SCAN's own valence band, and would leave the gap if it moved with that edge to HSE06's. By this method, the last hole at a charge of +3 is bound hardly more deeply, if at all, than one that traps itself in the perfect crystal, which gains 0.49 eV with its self-interaction avoided. So it may belong or pass to the host, and that charge may not be stable. Each charge's spin was chosen in PBEsol, at a k-point that splits degenerate levels, so a higher one may be the true one. Only its likeliest places were calculated, so a lower one may have been missed. Only the nearest neighbours are listed, so longer bonds may be left out. HSE06 often makes so wide a gap too narrow, by a few tenths of an eV or, in the widest, by over 2 eV, so levels may lie further from one edge or both than is given, and one just inside the true gap may be missed. The edges' error also passes into the formation energies of charged states, and of those with a shallow or localised carrier."]}, "run_times": {"this_property": ["Our DFT code, r²SCAN single point, 9 runs: from 6 s (16 atoms, 45 k-points) to 20 s (65 atoms, 1 k-point, spin-polarised, charged cell) on 4 vCPUs, summing to 1.9 min.", "Our DFT code, HSE06 single point with band energies (16 atoms, 3×3×3 k-mesh, bands at 1 k-point): 25 s on 16 vCPUs (AMD EPYC).", "Our DFT code, r²SCAN single point with band energies (16 atoms, 108 k-points, bands at 4 k-points): 12 s on 4 vCPUs (AMD EPYC).", "Our DFT code, r²SCAN DFPT Γ-point phonons, permittivity and Born charges with their ground state (16 atoms, 45 k-points, 45-point k-mesh for the density and further k-points of its own for the field's response): 26 s on 16 vCPUs (AMD EPYC).", "pydefect, finite-size charge corrections, 30 runs: 2 to 3 s each on 4 vCPUs (AMD EPYC), summing to 71 s.", "Its runs, timed or not, include those on the perfect crystal, and any on an element, but not those behind its hull of competing phases."]}}